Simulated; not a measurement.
{"formula": "C8H18Br4Si2", "space_group": "P-1", "property": "relaxed structure and formation energy", "method": {"name": "r²SCAN+rVV10", "program": "dft", "known_error": "On molecular and organic crystals with hydrogen in our tests, none with a Hubbard U, it put 14 formation energies 0.1 eV per atom below their measured enthalpies, and made volumes 5% too small, on average. Its competing phases and elements may have used any of our builds. Put on one zero, their energies agreed within 0.13 meV per atom in nine of ten, but about one magnetic run in fifty ended in another state."}, "notes": ["The hull is built from a list of measured and predicted phases of these elements, in the same method. Most of those were relaxed by a learned potential and then loosely by DFT, which in a few left the potential's cell as it was.", "The formation energy leaves out zero-point energy, which matters with so much hydrogen.", "The cohesive energy is relative to free atoms, and not to free molecules.", "An organic compound can lie far above the hull and still keep, since its bonds change only over high barriers.", "The groups are judged by their atoms' distances, and leave out bonds to metals.", "A label such as C1 counts that element's sites, in the structure's order.", "Our list of phases has no other structure of this formula, so none was compared.", "In a crystal of molecules, the gap in r²SCAN+rVV10 was typically 35 to 45% narrower than by G₀W₀ in our tests."], "values": {"formation_energy_eV_per_atom": -0.299, "energy_above_hull_meV_per_atom": 43, "cohesive_energy_eV_per_atom": 4.03, "band_gap_eV": 4.22, "gap_is_direct": false, "least_direct_gap_eV": 4.26, "density_g_per_cm3": 2.11, "volume_Å3_per_atom": 12.08, "magnetic_order": "none", "covalent_groups_of_non_metals_per_formula_unit": {"C8H18Br4Si2": 1}, "dimensions_of_bonding": 0, "is_polar": false, "nearest_neighbours_Å": {"C–H": 1.09, "C–C": 1.53, "Si–C": 1.89, "Si–Br": 2.23}, "neighbours": {"Si": "1 C at 1.89 Å, 2 Br at 2.23 and 2.25 Å and 1 Si at 2.36 Å [SiCBr₂, with angles of 108 and 109°]", "C1": "3 C at 1.53 Å and 1 Si at 1.89 Å", "C2, C3 and C4": "3 H at 1.09 to 1.10 Å and 1 C at 1.53 Å", "H1, H2, H3, H4, H5, H6, H7, H8 and H9": "1 C at 1.09 to 1.10 Å", "Br1 and Br2": "1 Si at 2.23 to 2.25 Å"}, "lowest_mixture_of_other_formulas": [{"formula": "CH4", "space_group": "I-43m", "share_of_atoms": 0.547, "formation_energy_eV_per_atom": -0.258, "structure_is_from": "the Materials Project"}, {"formula": "SiCH2Br2", "space_group": "P-1", "share_of_atoms": 0.375, "formation_energy_eV_per_atom": -0.536, "structure_is_by_analogy": true}, {"formula": "C", "share_of_atoms": 0.078}], "energy_above_that_mixture_meV_per_atom": 43}, "measured": ["Measured at an unlisted temperature: a = 7.072 Å, b = 7.637 Å, c = 8.827 Å, α = 96.49°, β = 108.36° and γ = 114.02° (Hinchley et al., Journal of the Chemical Society, Dalton Transactions, 2001; COD 7010760). The relaxed volume is 2.6% smaller. In the measured cell, the relaxed fractional coordinates put every atom but H within 0.10 Å of its measured place, and every H within 0.31 Å. A measured place of H is often rough, above all where it was found with X-rays, which hardly see H and put it too near the atom that it is bonded to.", "Measured: volume 12.40 Å³/atom (293 K, diffraction)."], "structure": {"cell": {"a": 7.013, "b": 7.527, "c": 8.798, "alpha": 96.86, "beta": 108.42, "gamma": 113.79}, "sites": [["Si", "2i", 0.0183, 0.0277, 0.1399], ["C", "2i", 0.0667, 0.2805, 0.2573], ["C", "2i", 0.0763, 0.2718, 0.4326], ["C", "2i", 0.1276, 0.6759, 0.8349], ["C", "2i", 0.293, 0.4477, 0.2708], ["H", "2i", 0.0862, 0.8375, 0.5706], ["H", "2i", 0.1179, 0.4215, 0.504], ["H", "2i", 0.0973, 0.5302, 0.7642], ["H", "2i", 0.1379, 0.6652, 0.9597], ["H", "2i", 0.2076, 0.234, 0.5009], ["H", "2i", 0.2867, 0.4667, 0.1486], ["H", "2i", 0.2926, 0.7914, 0.8472], ["H", "2i", 0.3274, 0.5913, 0.3482], ["H", "2i", 0.4359, 0.4186, 0.3287], ["Br", "2i", 0.2996, 0.2176, 0.8641], ["Br", "2i", 0.3111, 0.9772, 0.2817]], "relaxed_in": "r²SCAN+rVV10", "before_relaxation": {"source": "a measured one from the Crystallography Open Database", "space_group": "P-1", "cell": {"a": 7.072, "b": 7.637, "c": 8.827, "alpha": 96.49, "beta": 108.36, "gamma": 114.02}, "sites": [["Si", "2i", 0.0162, 0.0255, 0.1386], ["C", "2i", 0.0588, 0.2732, 0.2529], ["C", "2i", 0.0695, 0.2614, 0.428], ["C", "2i", 0.1392, 0.6895, 0.8423], ["C", "2i", 0.28, 0.4414, 0.2645], ["H", "2i", 0.069, 0.8458, 0.5806], ["H", "2i", 0.091, 0.3849, 0.4892], ["H", "2i", 0.1298, 0.5751, 0.7761], ["H", "2i", 0.1314, 0.6659, 0.9452], ["H", "2i", 0.1932, 0.2376, 0.4847], ["H", "2i", 0.2736, 0.4447, 0.1546], ["H", "2i", 0.2796, 0.8043, 0.8648], ["H", "2i", 0.302, 0.5666, 0.3228], ["H", "2i", 0.4034, 0.4183, 0.3233], ["Br", "2i", 0.2934, 0.2194, 0.8638], ["Br", "2i", 0.3079, 0.9815, 0.2815]]}}, "notes_on_the_results": {"notes": ["DFT reaches this structure both by itself and after a learned potential has taken the relaxation's first steps. No distortion of lower symmetry was looked for, except any that an order of spins or orbitals brings, so the crystal may be unstable against one.", "The strongest bonds, judged by their lengths, form separate Si₂C₈H₁₈Br₄ groups, and the shortest contact between those is H–H at 2.38 Å. Between atoms other than H it is C–Br at 3.60 Å.", "The formation energy is relative to diamond Si, graphite, H₂ molecules and solid Br₂.", "No moments survive from a start with parallel spins.", "The band gap is indirect, from a point near k = (0.29, −0.54, 0.16) to the zone-boundary point k = (0, 0, 0.5). The least direct gap lies at the zone-boundary point k = (0, 0, 0.5). Here k is in the reciprocal axes of the conventional cell."]}, "run_times": {"relaxation_and_ground_state": ["The learned potential PET-MAD, first guess at the structure, which DFT may not use (32 atoms): 29 s on 4 vCPUs (AMD EPYC).", "r²SCAN+rVV10 single point, 2 runs (32 atoms, 36 k-points, spin-polarised): 8 to 9 s each on 16 vCPUs (AMD EPYC).", "r²SCAN+rVV10 relaxation, 3 runs (32 atoms): from 12 s (112 k-points, 2 steps) to 21 s (36 k-points, 12 steps) on 16 vCPUs (AMD EPYC), summing to 46 s.", "r²SCAN+rVV10 single point with band energies, 5 runs (32 atoms, 36 k-points): from 5 s (bands at 62 k-points) to 13 s (bands at 131 k-points) on 16 vCPUs (AMD EPYC), summing to 40 s.", "Together these used 29 vCPU-minutes."]}}